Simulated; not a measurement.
{"formula": "C2H20CuLi2N6O22P6", "space_group": "P-1", "property": "electric field gradients and quadrupole couplings", "method": {"name": "r²SCAN+U+rVV10 (U = 3 eV on Cu)", "program": "dft", "known_error": "In our tests on 74 crystals, none a known magnet or with a U, 83 quadrupole couplings lay typically 10% from the measured ones, but small ones can be far off, and in four salts with nearly degenerate d orbitals Fe's Mössbauer splittings were mostly 1.6 to 3 times too large."}, "notes": ["The gradients are for atoms at rest. Vzz is the tensor's principal value of largest size. A coupling is the size of eQVzz/h, for the isotope's tabulated quadrupole moment Q (Stone, IAEA, INDC(NDS)-0833, 2021). A site's number counts its element's sites in the structure's order.", "The gradients are those of the magnetic state, whose order, uneven filling of the orbitals or slight distortion can give a site a gradient or an asymmetry that the structure's symmetry forbids. Where it makes a site's atoms differ, the largest is given. An NQR line leaves out the hyperfine field of that order, which would split it.", "Our tests had no ²H, and no ¹⁴N in a molecule. Where water or a CH₃, NH₃ or NH₄ group turns, a measured coupling is an average, and can be far smaller.", "The remaining notes are on the crystal's structure and ground state.", "In our tests on ten oxides and oxychlorides of divalent Cu, the gap in r²SCAN with a U missed measured ones by 0.4 eV on average, and was from 1.0 too narrow to 0.4 too wide.", "r²SCAN+U+rVV10 can choose the wrong magnetic order, or give one to a crystal that really has none."], "caution": "Some of these results are doubtful; see the notes after them.", "structure": {"cell": {"a": 7.352, "b": 9.262, "c": 9.325, "alpha": 85.75, "beta": 72.22, "gamma": 71.16}, "sites": [["Li", "2i", 0.3203, 0.4438, 0.3541], ["Cu", "1a", 0, 0, 0], ["C", "2i", 0.2558, 1.004, 0.4563], ["P", "2i", 0.0732, 0.4852, 0.7124], ["P", "2i", 0.1755, 0.7067, 0.1584], ["P", "2i", 0.2332, 0.676, 0.8442], ["O", "2i", 0.027, 0.3376, 0.7992], ["O", "2i", 0.0458, 0.8103, 0.8782], ["O", "2i", 0.1165, 0.8768, 0.1461], ["O", "2i", 0.1219, 0.3916, 0.2768], ["O", "2i", 0.1792, 0.5258, 0.8236], ["O", "2i", 0.2217, 0.4317, 0.5637], ["O", "2i", 0.2979, 0.6269, 0.9954], ["O", "2i", 0.2992, 0.6393, 0.2607], ["O", "2i", 0.3151, 0.0121, 0.8672], ["O", "2i", 0.3851, 0.2281, 0.0095], ["O", "2i", 0.4127, 0.6851, 0.721], ["N", "2i", 0.2074, 0.0665, 0.3342], ["N", "2i", 0.2629, 0.0918, 0.56], ["N", "2i", 0.2989, 0.8543, 0.474], ["H", "2i", 0.1555, 0.1816, 0.3279], ["H", "2i", 0.1783, 0.0038, 0.2644], ["H", "2i", 0.2425, 0.2045, 0.5438], ["H", "2i", 0.2933, 0.0483, 0.6566], ["H", "2i", 0.2984, 0.7855, 0.3944], ["H", "2i", 0.2785, 0.2858, 0.0958], ["H", "2i", 0.3273, 0.0975, 0.9164], ["H", "2i", 0.3464, 0.8042, 0.5626], ["H", "2i", 0.4183, 0.9239, 0.888], ["H", "2i", 0.4202, 0.3048, 0.9406]], "relaxed_in": "r²SCAN+U+rVV10 (U = 3 eV on Cu)", "starting_structure": "a measured one from the Crystallography Open Database"}, "values": {"sites": {"Li": {"Vzz_1e21_V_per_m2": 0.093, "asymmetry": 0.82, "isotope": "7Li", "quadrupole_coupling_size_MHz": 0.09, "highest_NQR_line_MHz": 0.05}, "Cu": {"Vzz_1e21_V_per_m2": -22.6, "asymmetry": 0.91, "Vzz_axis": "at 89° to its shortest bond (to O)", "isotope": "63Cu", "quadrupole_coupling_size_MHz": 120, "highest_NQR_line_MHz": 67.8}, "C": {"Vzz_1e21_V_per_m2": 2.78, "asymmetry": 0.06}, "P1": {"Vzz_1e21_V_per_m2": -7.92, "asymmetry": 0.4}, "P2": {"Vzz_1e21_V_per_m2": -6.85, "asymmetry": 0.58}, "P3": {"Vzz_1e21_V_per_m2": -7.79, "asymmetry": 0.44}, "O1": {"Vzz_1e21_V_per_m2": 13.1, "asymmetry": 0.45, "isotope": "17O", "quadrupole_coupling_size_MHz": 8.11, "highest_NQR_line_MHz": 2.34}, "O2": {"Vzz_1e21_V_per_m2": 8.5, "asymmetry": 0.53, "isotope": "17O", "quadrupole_coupling_size_MHz": 5.26, "highest_NQR_line_MHz": 1.5}, "O3": {"Vzz_1e21_V_per_m2": 8.95, "asymmetry": 0.51, "isotope": "17O", "quadrupole_coupling_size_MHz": 5.54, "highest_NQR_line_MHz": 1.59}, "O4": {"Vzz_1e21_V_per_m2": 8.06, "asymmetry": 0.16, "isotope": "17O", "quadrupole_coupling_size_MHz": 4.99, "highest_NQR_line_MHz": 1.49}, "O5": {"Vzz_1e21_V_per_m2": 13.2, "asymmetry": 0.57, "isotope": "17O", "quadrupole_coupling_size_MHz": 8.15, "highest_NQR_line_MHz": 2.31}, "O6": {"Vzz_1e21_V_per_m2": 7.84, "asymmetry": 0.22, "isotope": "17O", "quadrupole_coupling_size_MHz": 4.85, "highest_NQR_line_MHz": 1.44}, "O7": {"Vzz_1e21_V_per_m2": 12.7, "asymmetry": 0.5, "isotope": "17O", "quadrupole_coupling_size_MHz": 7.84, "highest_NQR_line_MHz": 2.25}, "O8": {"Vzz_1e21_V_per_m2": 7.74, "asymmetry": 0.05, "isotope": "17O", "quadrupole_coupling_size_MHz": 4.79, "highest_NQR_line_MHz": 1.44}, "O9": {"Vzz_1e21_V_per_m2": -12.9, "asymmetry": 0.84, "isotope": "17O", "quadrupole_coupling_size_MHz": 8.0, "highest_NQR_line_MHz": 2.17}, "O10": {"Vzz_1e21_V_per_m2": -14.6, "asymmetry": 0.8, "isotope": "17O", "quadrupole_coupling_size_MHz": 9.05, "highest_NQR_line_MHz": 2.47}, "O11": {"Vzz_1e21_V_per_m2": 7.96, "asymmetry": 0.17, "isotope": "17O", "quadrupole_coupling_size_MHz": 4.92, "highest_NQR_line_MHz": 1.47}, "N1": {"Vzz_1e21_V_per_m2": -8.07, "asymmetry": 0.38, "isotope": "14N", "quadrupole_coupling_size_MHz": 3.99, "highest_NQR_line_MHz": 3.37}, "N2": {"Vzz_1e21_V_per_m2": -8.56, "asymmetry": 0.31, "isotope": "14N", "quadrupole_coupling_size_MHz": 4.23, "highest_NQR_line_MHz": 3.5}, "N3": {"Vzz_1e21_V_per_m2": -7.91, "asymmetry": 0.41, "isotope": "14N", "quadrupole_coupling_size_MHz": 3.91, "highest_NQR_line_MHz": 3.33}, "H1": {"Vzz_1e21_V_per_m2": 3.31, "asymmetry": 0.19, "isotope": "2H", "quadrupole_coupling_size_MHz": 0.229, "highest_NQR_line_MHz": 0.182}, "H2": {"Vzz_1e21_V_per_m2": 3.28, "asymmetry": 0.2, "isotope": "2H", "quadrupole_coupling_size_MHz": 0.227, "highest_NQR_line_MHz": 0.181}, "H3": {"Vzz_1e21_V_per_m2": 3.44, "asymmetry": 0.19, "isotope": "2H", "quadrupole_coupling_size_MHz": 0.238, "highest_NQR_line_MHz": 0.189}, "H4": {"Vzz_1e21_V_per_m2": 3.21, "asymmetry": 0.2, "isotope": "2H", "quadrupole_coupling_size_MHz": 0.222, "highest_NQR_line_MHz": 0.178}, "H5": {"Vzz_1e21_V_per_m2": 3.25, "asymmetry": 0.2, "isotope": "2H", "quadrupole_coupling_size_MHz": 0.224, "highest_NQR_line_MHz": 0.18}, "H6": {"Vzz_1e21_V_per_m2": 3.6, "asymmetry": 0.14, "isotope": "2H", "quadrupole_coupling_size_MHz": 0.249, "highest_NQR_line_MHz": 0.195}, "H7": {"Vzz_1e21_V_per_m2": 3.26, "asymmetry": 0.12, "isotope": "2H", "quadrupole_coupling_size_MHz": 0.225, "highest_NQR_line_MHz": 0.176}, "H8": {"Vzz_1e21_V_per_m2": 3.17, "asymmetry": 0.19, "isotope": "2H", "quadrupole_coupling_size_MHz": 0.219, "highest_NQR_line_MHz": 0.175}, "H9": {"Vzz_1e21_V_per_m2": 3.87, "asymmetry": 0.11, "isotope": "2H", "quadrupole_coupling_size_MHz": 0.268, "highest_NQR_line_MHz": 0.208}, "H10": {"Vzz_1e21_V_per_m2": 4.25, "asymmetry": 0.1, "isotope": "2H", "quadrupole_coupling_size_MHz": 0.293, "highest_NQR_line_MHz": 0.228}}}, "ground_state": {"method": "r²SCAN+U+rVV10", "program": "dft", "energy_above_hull_meV_per_atom": 35, "magnetic_order": "ferromagnetic", "kind_of_order_is_decided_in_this_method": false}, "notes_on_the_results": {"notes": ["By Löwdin's projections, Cu's d orbitals hold 9.19 electrons, and dxy + dx²−y² − (dxz + dyz)/2 − dz² is −0.68, with z along the axis of Vzz. These counts move charge from anions to cations, so they compare only between sites with like neighbours, and to about 0.03 electron. A positive imbalance makes Vzz more positive, but uneven p orbitals, which aren't counted, often outweigh it.", "Where the asymmetry is near 1, Vzz's sign and axis say little.", "The remaining notes are on the crystal's structure and ground state.", "The lowest calculated mixture of competing phases rests on the fitted energy of Cu, with which that metal's compounds are usually off by 0.1 eV for each of its atoms, and seldom by over 0.3. Alloys and other metal-rich compounds of Cu are left out in r²SCAN+U+rVV10, and one of them might lower the mixture.", "The magnetic order is undecided, since the lowest states are too close to rank with confidence. The spins lie 7.4 Å or more apart and hardly couple, so they would be paramagnetic at all but the lowest temperatures.", "The electrons with a U may settle in several states, and this is the lowest that a search found in this cell."]}, "run_times": {"this_property": ["r²SCAN+U+rVV10 single point with electric field gradients (59 atoms, 80 k-points, spin-polarised): 2.4 min on 16 vCPUs (AMD EPYC).", "r²SCAN+U+rVV10 single point (59 atoms, 80 k-points, spin-polarised): 4.4 min on 16 vCPUs (AMD EPYC).", "Together these used 1.8 vCPU-hours."]}}